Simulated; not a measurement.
{"formula": "In4VCl6", "space_group": "P4/mnc", "property": "magnetic ordering temperature, exchange couplings and magnons", "method": {"name": "r²SCAN+U+rVV10 (U = 1 eV on V) fit to collinear orders' energies, with a classical Monte Carlo", "program": "The DFT code and UppASD 6.0.2", "known_error": "On oxides and fluorides with a U it was mostly too low, and came within a quarter of the measured ordering temperature for 7 of 9 in our first test but only 1 of 11 in a second, where it gave 0.1 to 2 times the measured one, and it was far too high for a ferromagnetic iodide."}, "notes": ["These values belong to the calculated collinear order, which may well not be the real one, and another order would have others.", "The couplings are from the energies of collinear orders, with the relaxed crystal held. 12 runs were made, in cells of up to 44 atoms. The k-meshes have 8 to 27 points.", "The magnons are from linear spin-wave theory without anisotropy.", "The Curie–Weiss temperature is much rougher than an ordering temperature, and can have the wrong sign where couplings compete.", "A coupling's neighbours are the number of such pairs that an atom of its first site has, on average.", "With the same couplings, quantum spins S would have mean-field and Curie–Weiss temperatures (S + 1)/S times as large as these classical ones.", "With a U the couplings and magnons may still be too strong. Classical spins order too low, which can hide that in the temperature.", "The remaining notes are on the crystal's structure and ground state.", "In our tests on five chlorides and bromides, the gap in r²SCAN with a U was up to 1.5 eV too narrow.", "r²SCAN+U+rVV10 can choose the wrong magnetic order, or give one to a crystal that really has none."], "caution": "Some of these results are doubtful; see the notes after them.", "structure": {"cell": {"a": 8.114, "c": 8.979}, "sites": [["In", "8g", 0.146, 0.646, 0.25], ["V", "2a", 0, 0, 0], ["Cl", "4e", 0, 0, 0.2775], ["Cl", "8h", 0.1453, 0.2747, 0]], "relaxed_in": "r²SCAN+U+rVV10 (U = 1 eV on V)", "starting_structure": "a calculated one from the Alexandria database"}, "values": {"neel_temperature_K": 1.7, "mean_field_temperature_K": 2.4, "curie_weiss_temperature_K": -4.7, "model_keeps_the_order": true, "magnon_bandwidth_meV": 0.54, "fastest_magnon_speed_km_per_s": 0.36, "slowest_magnon_speed_km_per_s": 0.27, "mean_spins_with_what_they_induce_μB": {"V": 3.0}, "chief_couplings": [{"pair": "V–V", "distance_Å": 7.29, "neighbours": 8, "spins": "opposed", "J_meV": -0.12}, {"pair": "V–V", "distance_Å": 8.11, "neighbours": 4, "spins": "parallel", "J_meV": -0.06}, {"pair": "V–V", "distance_Å": 8.98, "neighbours": 2, "spins": "parallel", "J_meV": -0.03}]}, "ground_state": {"method": "r²SCAN+U+rVV10", "program": "dft", "energy_above_hull_meV_per_atom": 13, "magnetic_order": "antiferromagnetic"}, "notes_on_the_results": {"notes": ["They are fitted to E = −Σ J e·e over pairs of unit vectors, so a positive J favours parallel spins. There are 3 couplings, out to 9.0 Å, which take in those of longer bonds. The fit misses the energies by 0.01 meV per spin, where those energies span 0.93 meV per spin.", "All of one atom's couplings add up to: V +0.63 meV. In such a sum each counts as positive where it favours this order. In the model, parallel spins lie 0.92 meV per spin above this order, with the structure held.", "In the model this order is stable against every small turn, so no spiral, canting or other order lies lower.", "Couplings that oppose this order cancel 32% of those that favour it. The Monte Carlo's figure is sensitive to errors in that share.", "The remaining notes are on the crystal's structure and ground state.", "The spins lie 7.3 Å or more apart and hardly couple, so they would be paramagnetic at all but the lowest temperatures."]}, "run_times": {"this_property": ["r²SCAN+U+rVV10 single point, 11 runs (spin-polarised): from 5 s (22 atoms, 3×3×3 k-mesh) to 59 s (44 atoms, 8 k-points) on 16 vCPUs, summing to 3.8 min.", "r²SCAN+U+rVV10 single point (22 atoms, 3×3×3 k-mesh, spin-polarised): 25 s on 4 vCPUs (Intel Xeon).", "UppASD, classical Heisenberg Monte Carlo temperature scan with the model's ground state and spin waves (2 spins and 14 couplings per cell, supercells of some thousands of spins): 17 s on 16 vCPUs (AMD EPYC).", "Together these used 67 vCPU-minutes."]}}